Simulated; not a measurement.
{"formula": "Ca3GaN3", "space_group": "R3m", "property": "band gap", "method": {"name": "HSE06, without phonons or spin–orbit coupling, but for the values that name the coupling", "program": "dft", "known_error": "In our tests on 150 semiconductors to which it gave 1 to 4 eV, HSE06 missed the measured gap by 0.3 eV on average, and was up to about 1 eV too narrow in ionic ones."}, "notes": ["HSE06's band edges were sought on its k-mesh, at points where the ground state's bands lie at or near their edges, and where its own levels pointed to a narrower gap. So a place that symmetry doesn't fix is usually taken from those bands, and is only rough.", "Coordinates of k are in the reciprocal axes of the conventional cell."], "caution": "The crystal's structure or ground state is in some doubt; see the notes after the results.", "structure": {"cell": {"a": 10.432, "c": 3.737}, "sites": [["Ca", "9b", 0.1504, 0.8496, 0], ["Ga", "3a", 0, 0, 0.7857], ["N", "9b", 0.2294, 0.7706, 0.515]], "relaxed_in": "r²SCAN", "starting_structure": "a calculated one from the Alexandria database"}, "values": {"band_gap_eV": 2.39, "gap_type": "indirect, but nearly direct", "valence_top_at": "near k = (0.05, 0.27, 0.02)", "conduction_bottom_at": "Γ", "least_direct_gap_eV": 2.4, "least_direct_gap_at": "Γ", "band_gap_with_spin_orbit_eV": 2.39}, "ground_state": {"method": "r²SCAN", "program": "dft", "energy_above_hull_meV_per_atom": 94, "band_gap_eV": 1.79, "magnetic_order": "none"}, "notes_on_the_results": {"notes": ["At their nearest, the two edges' k-points lie 0.21 Å⁻¹ apart.", "Spin–orbit coupling doesn't change the gap in r²SCAN on this structure, and so is taken not to change HSE06's.", "The remaining notes are on the crystal's structure and ground state.", "The crystal lies 94 meV per atom above another structure of this formula, one from the Materials Project in space group P6_3/m."]}, "run_times": {"this_property": ["HSE06 single point with band energies (7 atoms, 112 k-points, bands at 4 k-points): 13 s on 16 vCPUs (AMD EPYC).", "r²SCAN+SOC single point with band energies (7 atoms, 112 k-points, with a search for the band edges over many further k-points): 24 s on 16 vCPUs (Intel Xeon).", "Together these used 9.9 vCPU-minutes.", "Of these, the runs added for a study of the band edges with spin–orbit coupling (methods run: r²SCAN+SOC) used 6.4 vCPU-minutes.", "A calculation may also rest on runs that weren't added for it."]}}